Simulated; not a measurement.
{"formula": "Fe2P", "space_group": "P-62m", "property": "the thermal expansion, the Grüneisen parameter, and the volume and bulk modulus when warm", "method": {"name": "quasi-harmonic phonons, starting from the crystal as relaxed in r²SCAN", "program": "The DFT code; the learned potential PET-OMat", "settings": {"functional": "PBEsol", "axes": false}, "run_in": "PBEsol", "by_quantity": ["bulk modulus: PBEsol, Reuss's bound at 300 K, on the crystal relaxed again in that", "Grüneisen parameter: PBEsol, quasi-harmonic to first order, at 300 K, on the crystal relaxed again in that", "heat capacity: PBEsol, quasi-harmonic to first order, at constant pressure, with the electrons' part, if any, at 300 K, on the crystal relaxed again in that", "linear thermal expansion: PBEsol, quasi-harmonic to first order, at 300 K, on the crystal relaxed again in that; a mean over directions", "mean linear thermal expansion: PBEsol, quasi-harmonic to first order, on the crystal relaxed again in that; a mean over directions"], "in_general": "Phonons at a few wavevectors are calculated with the crystal pulled and pushed, after relaxing it in the chosen functional. Grüneisen's relation gives the expansion, at the volume of 0 K. Further anharmonicity and magnetic disorder are left out. For 50 simple crystals at 300 K, PBEsol and r²SCAN were typically 5–10% off measurement, and one time in ten a quarter off (Adachi, 2009; Corruccini and Gniewek, 1961; others). The DFT code gives the forces and stresses. Our own scripts take the compliance and the phonons by finite differences, and sum over the modes. Learned potentials, on structures that they relaxed, usually guide the choice of wavevectors and swelling.", "caveats": ["Learned potentials only chose its wavevectors and screened its stability.", "This first-order formula was chosen here over the full quasi-harmonic one because it matched measured expansions better, and this crystal may have been among those compared."]}, "structure": {"cell": {"a": 5.783, "c": 3.403}, "sites": [["Fe", "3f", 0.413, 0, 0], ["Fe", "3g", 0.7429, 0, 0.5], ["P", "1a", 0, 0, 0], ["P", "2d", "1/3", "2/3", 0.5]], "relaxed_in": "r²SCAN", "starting_structure": "a measured one from the Crystallography Open Database"}, "values": {"mean_linear_thermal_expansion_at_300_K_by_PBEsol_in_10⁻⁶/K": 10.8, "mean_linear_thermal_expansion_from_300_to_1000_K_by_PBEsol_in_10⁻⁶/K": 11.4, "mean_Grüneisen_parameter_at_300_K_by_PBEsol": 1.88, "thermal_pressure_coefficient_at_300_K_by_PBEsol_in_MPa/K": 6.59, "Reuss_bulk_modulus_at_300_K_by_PBEsol_in_GPa": "205.0 (and 200.4 at 0 K without vibrations)", "heat_capacity_at_constant_pressure_at_300_K_by_PBEsol_in_J/(K·mol_of_atoms)": 23.0, "volume_at_300_K_with_vibrations_by_PBEsol_in_Å³_per_atom": "10.81 (and 10.67 without them)", "mean_linear_thermal_expansion_at_300_K_in_the_full_quasi-harmonic_approximation_by_PBEsol_in_10⁻⁶/K": 11.1, "share_of_the_positive_part_of_the_expansion_at_300_K_that_modes_with_a_negative_Grüneisen_parameter_cancel_by_PBEsol_in_%": 0}, "notes_on_the_results": {"notes": ["Thermal expansion, quasi-harmonic to first order, in the DFT code with PBEsol, after relaxing the crystal again in that method, to 10.67 Å³ per atom. Its largest moment there is 2.03 μB, where r²SCAN gave 2.46. The phonons are frozen waves at 2 special wavevectors, in supercells of up to 18 atoms, with the crystal pulled and pushed by up to 0.8%. The wavevectors were chosen by the learned potential PET-OMat, which gives 10.7 × 10⁻⁶/K for the mean coefficient, on a structure that the potential relaxed and DFT didn't. In our tests such a set typically missed a denser one's mean coefficient by 1%, and one time in ten by 4%.", "At 300 K the mean linear coefficient is 10.8 × 10⁻⁶/K. The mean coefficient is 5.5 at 100 K, 9.5 at 200 K, 11.3 at 400 K, 11.5 at 500 K, 11.5 at 700 K, 11.2 at 1000 K and 10.9 at 1300 K, and averages 11.4 from 300 to 1000 K. The modes and the stiffness are kept as at 0 K, so a real crystal's coefficient usually rises further when hot.", "At 300 K the coefficient is the mean Grüneisen parameter, 1.88, times the heat capacity, 3.50 J/(K cm³), over three times the bulk modulus, 202.9 GPa by Reuss's bound, all at the volume that zero-point motion gives at 0 K. The first two multiply to the thermal pressure coefficient, by which the pressure rises at fixed volume: 6.59 MPa/K. The full quasi-harmonic approximation, which lets the crystal soften as it swells and here, as a simplification, takes each frequency as a straight line in the strain, gives 11.1 × 10⁻⁶/K, which is no surer.", "The lowest third of the modes, at 145 cm⁻¹ on average and with 89% of their kinetic energy on Fe, have a Grüneisen parameter of 2.37, and add 4.8 × 10⁻⁶/K to the mean coefficient. For the middle third (232 cm⁻¹, 78% on Fe) those are 1.80 and 3.4, and for the highest (389 cm⁻¹, 67% on P) 1.89 and 3.0. In our test, a finer set of wavevectors typically moved such a parameter by under 0.1, but by up to 0.4, and a frequency by up to 6%. The electrons add −0.4 × 10⁻⁶/K to the mean coefficient. No mode at these wavevectors has a negative Grüneisen parameter.", "Zero-point motion changes the static crystal's volume by +0.71%, and warming to 300 K by a further +0.60%, which makes 10.81 Å³ per atom. That takes the bulk modulus from the static crystal's 200.4 GPa to 205.0. The heat capacity at 300 K is 22.6 J/(K·mol of atoms) at constant volume, and 23.0 at constant pressure. Of each, 0.8 is the electrons'.", "The calculated modes' frequencies follow, in cm⁻¹ at the volume of 0 K, with each one's Grüneisen parameter under an even pressure in brackets. At M, which stands for 50.0% of the zone: 106 (0.22), 106 (1.31), 121 (2.02), 129 (2.88), 145 (2.52), 149 (2.26), 173 (1.49), 188 (3.31), 193 (0.74), 194 (1.22), 197 (2.41), 218 (1.59), 222 (1.69), 230 (2.66), 239 (3.03), 252 (1.62), 256 (1.10), 269 (1.78), 287 (1.96), 301 (1.79), 335 (1.93), 337 (1.80), 424 (2.30), 436 (2.01), 437 (1.79), 442 (2.01), 462 (1.92). At L, which stands for 50.0% of the zone: 93 (2.18), 102 (1.76), 136 (2.24), 144 (2.28), 158 (2.50), 159 (4.19), 162 (4.82), 179 (4.24), 181 (1.81), 181 (0.82), 191 (2.04), 199 (1.71), 205 (2.36), 219 (0.70), 239 (1.70), 277 (1.89), 282 (2.21), 288 (1.60), 298 (1.83), 308 (1.41), 361 (1.63), 363 (1.73), 420 (2.27), 425 (2.18), 442 (2.07), 446 (2.12), 480 (1.83).", "In DFT the crystal is stable at the wavevectors that were calculated, near the volume that zero-point motion gives it, and hasn't been tested elsewhere. The electrons are smeared by 0.25 eV, which can hide an instability that comes from states near the Fermi level. The crystal is stable throughout the zone in the learned potential PET-OMat, on a structure that the potential relaxed and DFT didn't. Left out are defects, melting and other changes of phase, and any anharmonicity beyond the modes' shift with strain. The spins keep their order at 0 K, so what its loss does to the volume, which makes Invar and other magnets shrink, is left out too."], "on_the_method": {"caveats": ["The wavevectors were chosen by the learned potential PET-OMat, which gives 10.7 × 10⁻⁶/K for the mean coefficient, on a structure that the potential relaxed and DFT didn't. In our tests such a set typically missed a denser one's mean coefficient by 1%, and one time in ten by 4%.", "For the middle third (232 cm⁻¹, 78% on Fe) those are 1.80 and 3.4, and for the highest (389 cm⁻¹, 67% on P) 1.89 and 3.0. In our test, a finer set of wavevectors typically moved such a parameter by under 0.1, but by up to 0.4, and a frequency by up to 6%."]}}, "run_times": {"this_calculation": ["PBEsol single point, 14 runs (9 atoms, spin-polarised): from 6 s (112 k-points) to 34 s (832 k-points) on 4 vCPUs, summing to 6.0 min.", "PBEsol single point, 34 runs (18 atoms, spin-polarised): from 20 s to 81 s (both of those: 150 k-points) on 16 vCPUs, summing to 23 min.", "PBEsol relaxation (9 atoms, 539 k-points, spin-polarised, 6 steps): 11 s on 16 vCPUs (Intel Xeon).", "The learned potential PET-OMat, relaxation, and quasi-harmonic phonons in supercells (9-atom unit cell): 61 s on 4 vCPUs (AMD EPYC).", "Together these used 6.6 vCPU-hours."]}}